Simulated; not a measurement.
{"formula": "Ca19Ag8N7", "space_group": "Fm-3m", "property": "phonon-limited electrical resistivity", "method": {"name": "An attempt at harmonic phonons and their coupling to the electrons by linear response in r²SCAN, without spin–orbit coupling", "program": "dft", "known_error": "In our tests, several metals that have been made had an imaginary phonon in PBEsol, and of the 48 that didn't, three had one in r²SCAN."}, "caution": "The crystal's structure or ground state is in some doubt; see the notes after the results.", "structure": {"cell": {"a": 14.475}, "sites": [["Ca", "4a", 0, 0, 0], ["Ca", "24e", 0.3349, 0, 0], ["Ca", "48h", 0, 0.1648, 0.1648], ["Ag", "32f", 0.3223, 0.3223, 0.3223], ["N", "4b", 0.5, 0.5, 0.5], ["N", "24e", 0.174, 0, 0]], "relaxed_in": "r²SCAN", "starting_structure": "a measured one from the Crystallography Open Database"}, "values": {"resistivity_300K_microohm_cm": null}, "ground_state": {"method": "r²SCAN", "program": "dft", "energy_above_hull_meV_per_atom": 54, "magnetic_order": "none"}, "notes_on_the_results": {"notes": ["No value is given. In r²SCAN it has an imaginary harmonic phonon, of 4.4i meV at Γ. The crystal may distort, or be held by its atoms' own motion, or the functional may be wrong. A mode this small can also come from too few k-points. Over the three modes of that frequency, Ca has 90% of the atoms' mean square displacement. Of the mean square motion between Ca and its nearest neighbours (N), nearly all is across the bonds.", "The remaining notes are on the crystal's structure and ground state.", "Its volume ends 5% smaller than in the measured structure from which it began, which is beyond the usual error."]}, "run_times": {"this_property": ["r²SCAN single point (34 atoms, 16 k-points): 11 s on 4 vCPUs (AMD EPYC).", "r²SCAN single point (34 atoms, 5×5×5 k-mesh): 13 s on 16 vCPUs (AMD EPYC).", "r²SCAN relaxation (34 atoms, 4×4×4 k-mesh, 2 steps): 14 s on 16 vCPUs (AMD EPYC).", "r²SCAN DFPT electron–phonon coupling with its ground state, Boltzmann resistivity and Eliashberg equations, stopped early after an imaginary phonon (34 atoms, 32 k-points, 4-point q-mesh): 4.6 min on 60 vCPUs (Intel Xeon).", "Together these used 4.7 vCPU-hours."]}}